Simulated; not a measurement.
{"formula": "ZrNbMo2", "space_group": "P4/mmm", "property": "optical response and colour of a metal", "method": {"name": "r²SCAN", "program": "dft", "known_error": "In our tests on 21 metals, its reflectance near 633 nm missed the measured one by 4 percentage points in the median, but by 19 to 28 in copper, TiN and AuAl₂, and in an earlier test by 38 in VN."}, "notes": ["The spectrum is that of independent particles, without local fields or spin–orbit coupling. The free electrons' damping isn't calculated, but taken as 0.1 eV. The transitions between bands are smeared by 0.1 eV, and their lifetimes, which would smooth peaks and dips, are left out.", "A reflectance is a flat surface's at normal incidence, and the colour is that of its mirror reflection in daylight. They and ε are means over polarisations. The film is free-standing and has that mean ε, and the sunlight is AM1.5G. The sphere is far smaller than the wavelength, and a value for a range is a mean over photon energy. The dip is the lowest clear local minimum from 390 to 750 nm, and its place is only rough.", "The lowest plasmon is taken as the first energy at which ε₁ rises through zero with an ε₂ under 2, or under 5 if that zero is sharp. The strongest peak of energy loss can lie far higher. Over 8 eV ε₁ often grazes zero, so the plasmon can be many eV wide, and another zero could have counted. Its energy hasn't been tested against measurement."], "values": {"unscreened_plasma_energy_of_free_electrons_eV": 7.5, "least_unscreened_plasma_energy_over_polarisations_eV": 7.33, "polarisation_of_plasmon_and_onset": "none, as they are those of the mean ε", "lowest_plasmon_eV": 11.47, "interband_onset_eV": null, "reflectance_percent": {"450 nm": 53, "550 nm": 53, "633 nm": 56, "650 nm": 57}, "permittivity_at_633_nm": {"ε1": -3.4, "ε2": 17}, "dip_in_reflectance": {"wavelength_nm": 510, "reflectance_percent": 51}, "interband_ε2": {"0.5 eV": 80, "0.75 eV": 53, "1 eV": 35, "1.25 eV": 31, "1.5 eV": 17, "2 eV": 17, "3 eV": 20, "5 eV": 17}, "plasmonic_quality_−ε1/ε2_at_633_nm": 0.2, "colour_CIELAB": {"L*": 78, "a*": 3, "b*": 1, "C*": 3}, "sunlight_absorbed_by_an_opaque_piece_percent": 31, "daylight_through_a_10_nm_film_percent": 24, "width_of_hyperbolic_range_eV": 0.0, "absorption_of_a_small_sphere_in_water_um2_per_um3": {"400 to 700 nm": 13, "700 to 1350 nm": 3.5}, "mean_interband_ε2_from_800_to_2500_nm": 40}, "structure": {"cell": {"a": 3.256, "c": 6.636}, "sites": [["Zr", "1a", 0, 0, 0], ["Nb", "1b", 0, 0, 0.5], ["Mo", "2h", 0.5, 0.5, 0.2638]], "relaxed_in": "r²SCAN", "starting_structure": "a calculated one from the Alexandria database"}, "ground_state": {"method": "r²SCAN", "program": "dft", "energy_above_hull_meV_per_atom": 109, "magnetic_order": "none"}, "notes_on_the_results": {"notes": ["The free electrons' plasma energy is 7.50 eV (7.6 across c and 7.3 along c). The mean ε₁ first rises through zero at 2.33 eV, but with an ε₂ of 17 that is too damped to count as a plasmon. The lowest zero that is sharp, or has little loss, is the plasmon at 11.47 eV.", "Up to 8 eV, the mean ε₂ of the transitions between bands has a local peak of 24 at 3.8 eV. It is already over 1 at 0.3 eV, the lowest energy that is looked at, so no onset is given. A clear window, in which it stays under 1 just above the plasmon, is looked for only where the plasmon lies under 5 eV.", "At 633 nm, depending on the polarisation, it reflects 57% across c and 54% along c, a contrast of 2 points by the unrounded values.", "The absorption of a small sphere of it in water has no strong, clear peak between 0.5 and 5 eV, but rises to 31 μm² per μm³ by 5 eV. The sphere's plasmon needs ε₁ near −3.5 and a small ε₂.", "From 2.79 eV to 3.40 eV, ε₁ is negative for one polarisation and positive for another, and that is the widest of several such stretches. But to count as hyperbolic it has to be larger in size than ε₂ in both, and no such range is 0.05 eV wide. Within that stretch it comes nearest at 3.22 eV, where ε is 1.6 + 18i across c and −1.6 + 18i along c."]}, "run_times": {"this_property": ["r²SCAN single point with independent-particle optics (4 atoms, 800 k-points, 400-point k-mesh for the optics, 70 bands, k·p interpolation between the k-points): 26 s on 4 vCPUs (AMD EPYC)."]}}